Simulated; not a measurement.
{"formula": "Ba3CaS4", "space_group": "Cmmm", "property": "relaxed structure and formation energy", "method": {"name": "r²SCAN+rVV10", "program": "dft", "known_error": "On compounds with a large volume per atom in our tests, it missed measured formation enthalpies by 0.06 eV per atom and volumes by 1.7% on average. Its competing phases and elements may have used any of our builds. Put on one zero, their energies agreed within 0.13 meV per atom in nine of ten, but about one magnetic run in fifty ended in another state."}, "notes": ["A learned potential took the relaxation's first steps, and DFT finished it. No distortion of lower symmetry was looked for, except any that an order of spins or orbitals brings, so the crystal may be unstable against one.", "The hull is built from a list of measured and predicted phases of these elements, in the same method. Most of those were relaxed by a learned potential and then loosely by DFT, which in a few left the potential's cell as it was.", "A label such as Ba1 counts that element's sites, in the structure's order.", "The formation energy is relative to bcc Ba, fcc Ca and orthorhombic S₈.", "Our list of phases has no other structure of this formula, so none was compared.", "The gap in r²SCAN+rVV10 is typically 20 to 30% too narrow, by our tests."], "structure": {"cell": {"a": 8.818, "b": 12.45, "c": 4.403}, "sites": [["Ba", "2a", 0, 0, 0], ["Ba", "4f", 0.25, 0.25, 0.5], ["Ca", "2b", 0.5, 0, 0], ["S", "4h", 0.2669, 0, 0.5], ["S", "4i", 0, 0.2598, 0]], "relaxed_in": "r²SCAN+rVV10", "before_relaxation": {"source": "a calculated one from the Alexandria database", "space_group": "Cmmm", "cell": {"a": 8.905, "b": 12.574, "c": 4.449}, "sites": [["Ba", "2a", 0, 0, 0], ["Ba", "4f", 0.25, 0.25, 0.5], ["Ca", "2b", 0.5, 0, 0], ["S", "4h", 0.2667, 0, 0.5], ["S", "4i", 0, 0.2597, 0]]}}, "values": {"formation_energy_eV_per_atom": -2.402, "energy_above_hull_meV_per_atom": 56, "cohesive_energy_eV_per_atom": 5.05, "band_gap_eV": 2.41, "gap_is_direct": false, "least_direct_gap_eV": 2.45, "density_g_per_cm3": 3.99, "volume_Å3_per_atom": 30.21, "magnetic_order": "none", "dimensions_of_bonding": 3, "is_polar": false, "nearest_neighbours_Å": {"Ca–S": 2.99, "Ba–S": 3.12}, "neighbours": {"Ba1": "6 S (4 at 3.22 and 2 at 3.23 Å) [BaS₆ octahedron, angles 86 to 94°]", "Ba2": "6 S at 3.12 Å [BaS₆ octahedron, angles 86 to 94°]", "Ca": "6 S (2 at 2.99 and 4 at 3.01 Å) [CaS₆ octahedron, angles 86 to 94°]", "S1": "2 Ca at 3.01 Å and 4 Ba (2 at 3.12 and 2 at 3.22 Å)", "S2": "1 Ca at 2.99 Å and 5 Ba (4 at 3.12 and 1 at 3.23 Å)"}, "lowest_mixture_of_other_formulas": [{"formula": "BaS", "space_group": "Fm-3m", "share_of_atoms": 0.75, "formation_energy_eV_per_atom": -2.448, "structure_is_from": "the Materials Project"}, {"formula": "CaS", "space_group": "Fm-3m", "share_of_atoms": 0.25, "formation_energy_eV_per_atom": -2.485, "structure_is_from": "the Materials Project"}], "energy_above_that_mixture_meV_per_atom": 56}, "notes_on_the_results": {"notes": ["Through its 6 S, Ba1 shares edges with 10 Ba and 2 Ca, and corners with 6 Ca. Through its 6 S, Ba2 shares edges with 8 Ba and 4 Ca, and corners with 6 Ba (Ba–S–Ba 175 to 176°). Through its 6 S, Ca shares edges with 10 Ba and 2 Ca, and corners with 6 Ba.", "No moments survive from a start with parallel spins.", "The band gap is indirect, from Γ to the zone-boundary point k = (0, 1, 0.5). The least direct gap lies at Γ. Here k is in the reciprocal axes of the conventional cell."]}, "run_times": {"relaxation_and_ground_state": ["The learned potential PET-MAD, first guess at the structure, which DFT may not use (8 atoms): 13 s on 4 vCPUs (AMD EPYC).", "r²SCAN+rVV10 single point, 2 runs (8 atoms): 13 s (144 k-points) and 14 s (45 k-points, spin-polarised) on 4 vCPUs (AMD EPYC).", "r²SCAN+rVV10 relaxation (8 atoms, 45 k-points, 5 steps): 9 s on 4 vCPUs (AMD EPYC).", "r²SCAN+rVV10 single point with band energies, 2 runs (8 atoms, 45 k-points): 7 s (bands at 27 k-points) and 20 s (bands at 72 k-points) on 4 vCPUs (AMD EPYC).", "Together these used 5.1 vCPU-minutes."]}}